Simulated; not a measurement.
{"formula": "MnCo5", "space_group": "Cmmm", "property": "optical response and colour of a metal", "method": {"name": "r²SCAN", "program": "dft", "known_error": "In our tests on 21 metals, its reflectance near 633 nm missed the measured one by 4 percentage points in the median, but by 19 to 28 in copper, TiN and AuAl₂, and in an earlier test by 38 in VN."}, "notes": ["The spectrum is that of independent particles, without local fields or spin–orbit coupling. The free electrons' damping isn't calculated, but taken as 0.1 eV. The transitions between bands are smeared by 0.1 eV, and their lifetimes, which would smooth peaks and dips, are left out.", "A reflectance is a flat surface's at normal incidence, and the colour is that of its mirror reflection in daylight. They and ε are means over polarisations. The film is free-standing and has that mean ε, and the sunlight is AM1.5G. The sphere is far smaller than the wavelength, and a value for a range is a mean over photon energy.", "These are the figures of the magnetic order that is given, and can change much with that order. The plasma energy and colour can be far off if the moments are false.", "The lowest plasmon is taken as the first energy at which ε₁ rises through zero with an ε₂ under 2, or under 5 if that zero is sharp. The strongest peak of energy loss can lie far higher. Over 8 eV ε₁ often grazes zero, so the plasmon can be many eV wide, and another zero could have counted. Its energy hasn't been tested against measurement.", "The remaining notes are on the crystal's structure and ground state.", "r²SCAN puts the magnetic metals Cr, Fe and Co too low in energy beside many of their compounds, so one that has been made can seem unstable, most of all where that element is among its competing phases.", "r²SCAN can give a metal moments that are too large, or that the real one lacks, and can choose the wrong order."], "structure": {"cell": {"a": 3.591, "b": 10.524, "c": 3.594}, "sites": [["Mn", "2a", 0, 0, 0], ["Co", "2c", 0.5, 0, 0.5], ["Co", "4i", 0, 0.3265, 0], ["Co", "4j", 0, 0.1716, 0.5]], "relaxed_in": "r²SCAN", "starting_structure": "a calculated one from the Alexandria database"}, "values": {"unscreened_plasma_energy_of_free_electrons_eV": 6.21, "least_unscreened_plasma_energy_over_polarisations_eV": 5.67, "polarisation_of_plasmon_and_onset": "along a", "lowest_plasmon_eV": 12.0, "interband_onset_eV": null, "reflectance_percent": {"450 nm": 57, "550 nm": 59, "633 nm": 63, "650 nm": 64}, "permittivity_at_633_nm": {"ε1": -8.2, "ε2": 23}, "interband_ε2": {"0.5 eV": 40, "0.75 eV": 30, "1 eV": 30, "1.25 eV": 30, "1.5 eV": 28, "2 eV": 21, "3 eV": 16, "5 eV": 5.6}, "plasmonic_quality_−ε1/ε2_at_633_nm": 0.36, "colour_CIELAB": {"L*": 81, "a*": 2, "b*": 2, "C*": 3}, "sunlight_absorbed_by_an_opaque_piece_percent": 34, "daylight_through_a_10_nm_film_percent": 21, "width_of_hyperbolic_range_eV": 0.0, "absorption_of_a_small_sphere_in_water_um2_per_um3": {"400 to 700 nm": 14, "700 to 1350 nm": 4.5}, "mean_interband_ε2_from_800_to_2500_nm": 31}, "ground_state": {"method": "r²SCAN", "program": "dft", "energy_above_hull_meV_per_atom": 76, "magnetic_order": "ferromagnetic"}, "notes_on_the_results": {"notes": ["The free electrons' plasma energy is 6.21 eV (6.5 along a, 5.7 along b and 6.4 along c). The plasmon is given for light polarised along a, where the crystal conducts best. With the transitions between bands, the lowest plasmon lies at 12.00 eV, where that polarisation's ε₁ rises through zero and ε₂, with the free electrons' part, is 1.7.", "For light polarised along a, the ε₂ of the transitions between bands is already over 1 at 0.3 eV, the lowest energy that is looked at, so no onset is given. A clear window, in which it stays under 1 just above the plasmon, is looked for only where the plasmon lies under 5 eV.", "At 633 nm, depending on the polarisation, it reflects 62% along a, 64% along b and 64% along c, a contrast of 2 points.", "The absorption of a small sphere of it in water has no strong, clear peak between 0.5 and 5 eV, but rises to 95 μm² per μm³ by 5 eV. The sphere's plasmon needs ε₁ near −3.5 and a small ε₂."]}, "run_times": {"this_property": ["r²SCAN single point with independent-particle optics (6 atoms, 1,344 k-points, 672-point k-mesh for the optics, 111 bands, k·p interpolation between the k-points, spin-polarised): 5.5 min on 4 vCPUs (AMD EPYC)."]}}